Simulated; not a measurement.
{"formula": "CsLaP4O12", "space_group": "P2_1", "property": "relaxed structure and ground state", "method": {"name": "B3LYP", "program": "dft", "in_general": "The crystal is relaxed with density functional theory in a plane-wave PAW code, using B3LYP, a hybrid functional that was fitted to molecules, with a fifth of exact exchange, with spin. DFT starts from a learned potential's guess (PET-MAD or PET-OMat) where that lies near the starting structure, and from the starting structure too where the guess goes far. A few collinear magnetic orders are tried wherever a moment survives, and the relaxation keeps the starting symmetry unless such an order lowers it. All this is at 0 K, for perfectly ordered crystals, without zero-point energy, spin–orbit coupling, a Hubbard U or long-range dispersion forces. Here r²SCAN relaxes each crystal first and searches its magnetic orders. B3LYP then relaxes it again on a coarser k-mesh, and its energy is corrected to the usual mesh by the change that r²SCAN shows between the two. In HSE06, where we tested it, that leaves an error of about 2 meV per atom in an insulator, and up to 20 in a metal. Where both functionals give a crystal no moments and a gap of over 0.15 eV, and r²SCAN shows that the coarser mesh displaces its structure, that is corrected in the same way."}, "structure": {"cell": {"a": 7.335, "b": 9.422, "c": 8.975, "beta": 99.36}, "sites": [["Cs", "2a", 0.1733, 0.0017, 0.1715], ["La", "2a", 0.2981, 0.8347, 0.6985], ["P", "2a", 0.1477, 0.4588, 0.5435], ["P", "2a", 0.1942, 0.411, 0.2275], ["P", "2a", 0.415, 0.6135, 0.076], ["P", "2a", 0.4371, 0.2258, 0.6234], ["O", "2a", 0.0038, 0.8705, 0.8162], ["O", "2a", 0.0382, 0.8921, 0.4906], ["O", "2a", 0.1681, 0.5918, 0.6335], ["O", "2a", 0.226, 0.4877, 0.3898], ["O", "2a", 0.2304, 0.5405, 0.1201], ["O", "2a", 0.285, 0.345, 0.6341], ["O", "2a", 0.3402, 0.3012, 0.228], ["O", "2a", 0.3505, 0.084, 0.5942], ["O", "2a", 0.3546, 0.6872, 0.9312], ["O", "2a", 0.4312, 0.7794, 0.4728], ["O", "2a", 0.4303, 0.0096, 0.9091], ["O", "2a", 0.4572, 0.7339, 0.204]], "relaxed_in": "B3LYP", "starting_structure": "a measured one from the Crystallography Open Database", "before_relaxation": {"space_group": "P2_1", "cell": {"a": 7.218, "b": 9.254, "c": 8.864, "beta": 99.38}, "sites": [["Cs", "2a", 0.174, 0, 0.1749], ["La", "2a", 0.2978, 0.8346, 0.6973], ["P", "2a", 0.1474, 0.459, 0.544], ["P", "2a", 0.1946, 0.411, 0.2282], ["P", "2a", 0.4168, 0.6121, 0.0731], ["P", "2a", 0.4393, 0.2267, 0.6251], ["O", "2a", 0.005, 0.8675, 0.8175], ["O", "2a", 0.0374, 0.8892, 0.489], ["O", "2a", 0.1624, 0.5924, 0.6349], ["O", "2a", 0.2231, 0.4913, 0.3886], ["O", "2a", 0.2305, 0.54, 0.117], ["O", "2a", 0.2875, 0.3465, 0.6333], ["O", "2a", 0.3433, 0.3007, 0.2329], ["O", "2a", 0.3521, 0.0841, 0.5941], ["O", "2a", 0.3567, 0.6851, 0.9257], ["O", "2a", 0.423, 0.7828, 0.4651], ["O", "2a", 0.4263, 0.0062, 0.9106], ["O", "2a", 0.4607, 0.7361, 0.1993]]}}, "values": {"volume_Å3_per_atom": 17.0, "density_g_per_cm3": 3.19, "formation_energy_eV_per_atom": -2.649, "band_gap_eV": 7.34, "least_direct_gap_eV": 7.37, "magnetic_order": "none"}, "measured": ["Measured at an unlisted temperature: a = 7.218 Å, b = 9.254 Å, c = 8.864 Å and β = 99.38° (Sun et al., Acta Crystallographica E, 2004; COD 2203259). The relaxed volume is 4.8% larger. In the measured cell, the relaxed fractional coordinates put every atom within 0.09 Å of its measured place."], "notes_on_the_results": {"notes": ["Relaxed CsLaP₄O₁₂: space group P2_1, 36 atoms in the primitive cell, 17.00 Å³ per atom, 3.19 g/cm³", "Neighbours: Cs has 10 O at 3.09 to 3.88 Å [2 more O at 4.02 to 4.12 Å]. La has 8 O at 2.44 to 2.65 Å. P1, P2, P3 and P4 have 4 O at 1.48 to 1.62 Å. O1 has 1 P at 1.49 Å, 1 La at 2.58 Å and 2 Cs at 3.46 and 3.72 Å. O2, O3, O7 and O11 have 1 P at 1.48 to 1.49 Å, 1 La at 2.50 to 2.65 Å and 1 Cs at 3.09 to 3.39 Å. O4 and O6 have 2 P at 1.60 to 1.61 Å (133 to 146° apart). O5 and O12 have 2 P at 1.60 to 1.62 Å (131 to 134° apart) and 1 Cs at 3.25 to 3.64 Å. O8 and O10 have 1 P at 1.48 Å, 1 La at 2.44 to 2.58 Å and 1 Cs at 3.69 to 3.88 Å. O9 has 1 P at 1.48 Å and 1 La at 2.49 Å. The shortest Cs–P distance is 3.77 Å.", "Formation energy: −2.649 eV per atom, from bcc Cs (space group Im-3m), double hcp La (space group P6_3/mmc), black P (space group Cmce; measured enthalpies usually start from red P or else from white P, which lies higher) and O₂ molecules.", "Magnetism: no moments.", "r²SCAN had relaxed the crystal to 16.51 Å³ per atom.", "Band gap (B3LYP): 7.34 eV, indirect, from the zone-boundary point k = (0.5, 0, 0) to Γ. The least direct gap is 7.37 eV, at Γ. On this structure r²SCAN's gap is 5.74 eV, and direct, at the zone-boundary point k = (0.5, 0, 0). Here k is in the reciprocal axes of the conventional cell."]}, "run_times": {"this_calculation": ["The learned potential PET-MAD, first guess at the structure, which DFT may not use (36 atoms): 20 s on 4 vCPUs (AMD EPYC).", "r²SCAN single point, 3 runs (36 atoms): from 18 s (16 k-points, spin-polarised) to 37 s (60 k-points) on 16 vCPUs, summing to 77 s.", "r²SCAN single point (36 atoms, 6 k-points): 20 s on 4 vCPUs (AMD EPYC).", "r²SCAN relaxation (36 atoms, 16 k-points, 9 steps): 30 s on 16 vCPUs (AMD EPYC).", "B3LYP relaxation (36 atoms, 6 k-points, 9 steps): 69 s on 16 vCPUs (AMD EPYC).", "r²SCAN single point with band energies, 2 runs (36 atoms, 16 k-points): 68 s (bands at 41 k-points) and 2.8 min (bands at 70 k-points) on 16 vCPUs (Intel Xeon).", "B3LYP single point with band energies (36 atoms, 12 k-points, bands at 4 k-points): 47 s on 16 vCPUs (AMD EPYC).", "Together these used 2.1 vCPU-hours."]}}